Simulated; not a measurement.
{"formula": "Hg2CdBr6", "space_group": "C2/m", "property": "Bader charges", "method": {"name": "r²SCAN+rVV10, with Bader's analysis of the density", "program": "our DFT code", "known_error": "In our tests on over 100 crystals, our DFT code's and VASP's mean charges of an element differed by 0.01 e in the median, and by about 0.3 e at most, in perchlorates, where our DFT code's match a calculation with all the electrons."}, "notes": ["Sites are numbered by element in the order of the structure's list, and are given only where an element's atoms differ by 0.05 e or more.", "A Bader charge is not an oxidation state: in a salt it's usually smaller, and in an alloy it also counts how the atoms share the space.", "Our own script averages the atoms' charges, and gives any maximum of the density on a bond between two like atoms of a non-metal or metalloid to those atoms.", "The values leave out spin–orbit coupling.", "The remaining notes are on the crystal's structure and ground state.", "The gap of a halide in r²SCAN+rVV10 is typically 25 to 35% too narrow, by our tests."], "values": {"mean_charges_e": {"Hg": 0.73, "Cd": 1.07, "Br": -0.42}, "charges_of_unlike_sites_e": {"Br1": -0.48, "Br2": -0.39}, "mean_basin_volumes_Å3": {"Hg": 22.3, "Cd": 17.3, "Br": 35.8}}, "structure": {"cell": {"a": 6.626, "b": 12.765, "c": 6.777, "beta": 102.95}, "sites": [["Hg", "4g", 0, 0.1519, 0], ["Cd", "2c", 0, 0, 0.5], ["Br", "4i", 0.2698, 0, 0.267], ["Br", "8j", 0.2295, 0.163, 0.7483]], "relaxed_in": "r²SCAN+rVV10", "starting_structure": "a calculated one from the Alexandria database"}, "ground_state": {"method": "r²SCAN+rVV10", "program": "our DFT code", "energy_above_hull_meV_per_atom": 32, "magnetic_order": "none"}, "notes_on_the_results": {"notes": ["The remaining notes are on the crystal's structure and ground state.", "The crystal's relaxation began in space group C2/c with 18 atoms in the primitive cell, and ended within 0.03 Å of the higher symmetry of space group C2/m."]}, "run_times": {"this_property": ["Our DFT code, r²SCAN+rVV10 single point with Bader charges (9 atoms, 160 k-points): 14 s on 16 vCPUs (Intel Xeon)."]}}